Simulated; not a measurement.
{"molecule": "AlMe2(dmae)", "what": "How (2-dimethylaminoethoxo)dimethylaluminium ionises, takes up an electron and breaks into ions, in the gas", "formula": "C6H16AlNO", "ligands": {"Me": "methyl", "dmae": "2-dimethylaminoethoxo"}, "about": "Each species is calculated as one molecule in vacuum, in its lowest form found. Molecules are chosen to fill series, and some have never been made.", "series": ["The ions of MMe2(dmae), in the gas", "The ions of AlMe2X, in the gas", "The ions of AlMeₙ(dmae), in the gas", "Ions by the loss of Me from MMe2(dmae), in the gas", "Ions by the loss of Me from AlMe2X, in the gas", "Ions by the loss of dmae from MMe2(dmae), in the gas", "Ions by the loss of X from AlMe2X, in the gas", "Ions by the loss of dmae from AlMeₙ(dmae), in the gas"], "method": {"program": "PySCF 2.15.1, with density fitting. Our own code converges most of its orbitals, by direct minimisation, moves the atoms, and does some of its sums in a faster order.", "structures": "Relaxed in ωB97X-D3(BJ) and def2-TZVP (def2-SVP on C and H past 12 atoms), with core potentials beyond Kr, and with diffuse s and p functions for an anion. Differences of its forces gave the harmonic vibrations. Hirshfeld's charges and spins rest on spherical, spin-restricted Hartree–Fock atoms in their ground configurations, with fractional fillings.", "search": "A neutral's shapes, conformers and spins were searched with the learned potential OrbMol-v2, and then with DFT. Each ion was relaxed in its likely spins, first in def2-SVP, from the neutral's structure, from forms that the potential proposed and, with up to 8 atoms, from stretched and bent ones. It's the lowest form that any start reached, even if its bonds changed. Other isomers weren't searched for, and may lie lower. dmae⁺ was also given a start with a hydrogen moved on to its N. For dmae⁺, a low form with other bonds that the search had passed over was then tried in ωB97M-V. Whatever its spin, such a further form is given only if, with the shared terms, it's over 0.05 eV below the first in ωB97M-V, and below it in another functional too.", "energies": "Differences of single points on those structures, with all electrons and scalar relativity (X2C), in x2c-TZVPPall with diffuse s, p and d functions (on H, x2c-TZVPall with a diffuse s). Each electronic state is the lowest found in ωB97X-D3(BJ), and the other methods start from it. Open shells are unrestricted, and so is a singlet where that was found to lower it. The main method is ωB97M-V, whose VV10 term is added after convergence, and B2GP-PLYP is a double hybrid. Each species has the spin that is lowest in ωB97M-V, unless all three other functionals put another lower. PBE0, and r²SCAN more so, tend to spread a hole or an extra electron too widely, which makes such ions too stable. An anion counts only if it holds its electron, in ωB97M-V and at its own structure, since the energy of one that doesn't depends on the basis.", "CCSD(T)": "On BHandHLYP's determinant of the same state, in x2c-QZVPPall with diffuse s to f functions (on H, x2c-TZVPPall with diffuse s and p). The empty orbitals are cut to the natural ones with fillings over about 10⁻⁴, and MP2 adds the rest. The valence is correlated, with the outer core of groups 1 to 12 and the filled d shell of groups 13 and 14. It isn't extrapolated to a complete basis.", "shared_terms": "Every method's value includes the same spin–orbit shift, from two-component X2C with Boettger's screening, in a split-valence basis, with 30% exact and 70% non-collinear Slater exchange, whose spin part is scaled where a transition metal's spin would otherwise change. In tests that scaling itself lowered a state by up to 0.14 eV (2% of an ionisation energy), and which states had it isn't recorded. The shift can also miss much of a degenerate level's lowering, which matters most in small radicals of heavy metals. Adiabatic values and thresholds are for 0 K, with the same unscaled zero-point energies. Vertical ones have none. An affinity is positive where the anion lies below the neutral.", "neutrals_whose_search_was_refined_in_PBE0-D3(BJ)_in_dft": ["AlMe2(dmae)", "CH3", "AlMe2", "dmae"]}, "checks_against_measurements": ["On 58 measured vertical ionisation energies of main-group molecules (all closed-shell, and mostly halides, hydrides and organics), ωB97M-V is off by a mean of 0.14 eV (1.3%), which passes the limit of 3% that was set beforehand, as do its trends. It had no case like this one, so this counts as unchecked.", "On 34 measured adiabatic ionisation energies of main-group molecules (mostly small hydrides, halides and alkyls, and none of Ga, In, Sn or Zn), ωB97M-V is off by a mean of 0.16 eV (1.6%), which passes the limit of 3% that was set beforehand, as do its trends. It had no case like this one, so this counts as unchecked.", "On 16 measured thresholds of dissociative ionisation (of halomethanes, three hydrides and three carbonyls), ωB97M-V is off by a mean of 0.25 eV (2.1%), which passes the limit of 3% that was set beforehand, as do its trends. It had no case like this one, so this counts as unchecked.", "Vertical affinities and the other thresholds have no check of their own."], "check_of_the_search": "120 of these molecules, of up to 25 atoms, were drawn at random and calculated again from other starts, with twice the search. Of 63 main-group ones, 59 kept their ionisation energies and adiabatic affinity within 0.05 eV (about 0.5% of an ionisation energy), and in 1 a value changed by over 0.2 eV or only one search found the ion. Of 57 with a transition metal, 54 kept their ionisation energies and adiabatic affinity within 0.05 eV (about 0.5% of an ionisation energy), and in none a value changed by over 0.2 eV or only one search found the ion.", "check_in_a_second_code": "Psi4 1.11 repeated ωB97M-V's single points for 56 small molecules drawn at random, from its own first guess and with no search for the electronic state. Of 99 adiabatic ionisation energies and affinities, 88 agree within 0.02 eV (about 0.2% of an ionisation energy, or 1% of an affinity), and 9 differ by over 0.1 eV. In 8 of those Psi4's total energies are the higher, as they would be if it stopped in a higher state. The median difference is 0.3 meV. ", "ionisation": {"vertical_ionisation_energy": {"eV": {"ωB97M-V": 8.65, "PBE0-D3(BJ)": 8.26, "r²SCAN-D4": 8.02, "B2GP-PLYP-D3(BJ)": 8.56, "CCSD(T)": 8.82}, "agreement": "They agree on its sign, and span 0.80 eV (9% of ωB97M-V's).", "of_which_eV": {"spin–orbit": 0.0}}, "adiabatic_ionisation_energy": {"eV": {"ωB97M-V": 8.02, "PBE0-D3(BJ)": 7.84, "r²SCAN-D4": 7.73, "B2GP-PLYP-D3(BJ)": 7.94, "CCSD(T)": 8.07}, "agreement": "They agree on its sign, and span 0.34 eV (4% of ωB97M-V's).", "of_which_eV": {"zero-point": -0.04, "spin–orbit": 0.0}}, "the_ion's_relaxation_from_the_neutral's_structure_in_ωB97M-V_eV": -0.59, "the_orbital_that_is_emptied_in_ωB97M-V": {"percent_on": {"C 2p": 51, "O 2p": 32, "H 1s": 8, "C 2s": 5}, "rms_radius_Å": 2.1, "without_that_electron_it_is_a": "doublet"}}, "attachment": {"notes": ["At the neutral's structure, AlMe2(dmae)⁻ isn't bound in these calculations, so no vertical affinity is given.", "No form of AlMe2(dmae)⁻ was found that holds its electron and lies less than 1 eV above AlMe2(dmae), in ωB97X-D3(BJ) and without zero-point energy.", "With its dipole of 5.1 D in ωB97M-V, the neutral may hold an electron very weakly at its own structure, farther out than these bases reach."]}, "breaking": {"a_threshold_is": "The least energy that an electron has to bring, for two parts at rest in their lowest forms. An ion can appear later than that, since no barrier or rate of breaking is calculated, and attachment happens only at the molecule's resonances, which aren't calculated either. A negative threshold means that the step gives out energy. To break a bond into neutrals or an ion pair, an electron usually has to excite the molecule first, which can take several eV more than the energy given. Only the breaks that are listed were calculated, and another, such as one within a ligand or the loss of H2 or HX, may need less.", "breaks": [{"parts": [{"species": "AlMe(dmae)", "name": "(2-dimethylaminoethoxo)(methyl)aluminium", "spins": {"AlMe(dmae)": "doublet", "AlMe(dmae)⁺": "singlet", "AlMe(dmae)⁻": "singlet"}, "in_ωB97M-V_eV": {"adiabatic ionisation energy": 4.72, "adiabatic electron affinity": 0.46}}, {"species": "CH3", "name": "methyl radical", "spins": {"CH3": "doublet", "CH3⁺": "singlet", "CH3⁻": "singlet"}, "in_ωB97M-V_eV": {"adiabatic ionisation energy": 9.74, "adiabatic electron affinity": 0.05}}], "thresholds": [{"bond dissociation energy at 0 K": "AlMe2(dmae) → AlMe(dmae) + CH3", "eV": {"ωB97M-V": 3.85, "PBE0-D3(BJ)": 3.54, "r²SCAN-D4": 3.41, "B2GP-PLYP-D3(BJ)": 3.64, "CCSD(T)": 3.69}, "agreement": "They agree on its sign, and span 0.44 eV (11% of ωB97M-V's).", "of_which_eV": {"zero-point": -0.18, "spin–orbit": 0.0}}, {"dissociative ionisation": "e⁻ + AlMe2(dmae) → AlMe(dmae)⁺ + CH3 + 2 e⁻", "eV": {"ωB97M-V": 8.57, "PBE0-D3(BJ)": 8.49, "r²SCAN-D4": 8.41, "B2GP-PLYP-D3(BJ)": 8.45, "CCSD(T)": 8.6}, "agreement": "They agree on its sign, and span 0.19 eV (2% of ωB97M-V's).", "of_which_eV": {"zero-point": -0.14, "spin–orbit": 0.0}, "dissociation_energy_of_AlMe2(dmae)⁺_into_these_in_ωB97M-V_eV": 0.55}, {"dissociative ionisation": "e⁻ + AlMe2(dmae) → AlMe(dmae) + CH3⁺ + 2 e⁻", "eV": {"ωB97M-V": 13.58, "PBE0-D3(BJ)": 13.54, "r²SCAN-D4": 13.56, "B2GP-PLYP-D3(BJ)": 13.41, "CCSD(T)": 13.5}, "agreement": "They agree on its sign, and span 0.17 eV (1% of ωB97M-V's).", "of_which_eV": {"zero-point": -0.13, "spin–orbit": 0.0}, "dissociation_energy_of_AlMe2(dmae)⁺_into_these_in_ωB97M-V_eV": 5.56}, {"dissociative attachment": "e⁻ + AlMe2(dmae) → AlMe(dmae)⁻ + CH3", "eV": {"ωB97M-V": 3.39, "PBE0-D3(BJ)": 3.29, "r²SCAN-D4": 3.19, "B2GP-PLYP-D3(BJ)": 3.38, "CCSD(T)": 3.3}, "agreement": "They agree on its sign, and span 0.20 eV (6% of ωB97M-V's).", "of_which_eV": {"zero-point": -0.26, "spin–orbit": 0.0}}, {"dissociative attachment": "e⁻ + AlMe2(dmae) → AlMe(dmae) + CH3⁻", "eV": {"ωB97M-V": 3.79, "PBE0-D3(BJ)": 3.62, "r²SCAN-D4": 3.54, "B2GP-PLYP-D3(BJ)": 3.69, "CCSD(T)": 3.64}, "agreement": "They agree on its sign, and span 0.25 eV (7% of ωB97M-V's).", "of_which_eV": {"zero-point": -0.21, "spin–orbit": 0.0}}, {"ion pair": "e⁻ + AlMe2(dmae) → AlMe(dmae)⁺ + CH3⁻ + e⁻", "eV": {"ωB97M-V": 8.52, "PBE0-D3(BJ)": 8.56, "r²SCAN-D4": 8.54, "B2GP-PLYP-D3(BJ)": 8.5, "CCSD(T)": 8.54}, "agreement": "They agree on its sign, and span 0.06 eV (1% of ωB97M-V's).", "of_which_eV": {"zero-point": -0.17, "spin–orbit": 0.0}}]}, {"parts": [{"species": "AlMe2", "name": "dimethylaluminium", "spins": {"AlMe2": "doublet", "AlMe2⁺": "singlet", "AlMe2⁻": "singlet"}, "in_ωB97M-V_eV": {"adiabatic ionisation energy": 5.99, "adiabatic electron affinity": 0.93}}, {"species": "dmae", "name": "2-dimethylaminoethoxyl radical", "spins": {"dmae": "doublet", "dmae⁺": "singlet", "dmae⁻": "singlet"}, "in_ωB97M-V_eV": {"adiabatic ionisation energy, to dmae⁺ (rearranged)": 4.69, "adiabatic electron affinity": 1.74}, "notes": ["dmae⁺ has 1 stretched or broken C–H bond (2.31 Å) and 1 new N–H contact at a bonding distance (1.03 Å).", "In the search's def2-SVP, the lowest form with the neutral's bonds is a triplet 3.1 eV higher, which may not be a minimum."]}], "thresholds": [{"bond dissociation energy at 0 K": "AlMe2(dmae) → AlMe2 + dmae", "eV": {"ωB97M-V": 5.95, "PBE0-D3(BJ)": 5.52, "r²SCAN-D4": 5.41, "B2GP-PLYP-D3(BJ)": 5.98, "CCSD(T)": 6.04}, "agreement": "They agree on its sign, and span 0.63 eV (11% of ωB97M-V's).", "of_which_eV": {"zero-point": -0.21, "spin–orbit": 0.0}}, {"dissociative ionisation": "e⁻ + AlMe2(dmae) → AlMe2⁺ + dmae + 2 e⁻", "eV": {"ωB97M-V": 11.95, "PBE0-D3(BJ)": 11.72, "r²SCAN-D4": 11.68, "B2GP-PLYP-D3(BJ)": 12.09, "CCSD(T)": 12.21}, "agreement": "They agree on its sign, and span 0.53 eV (4% of ωB97M-V's).", "of_which_eV": {"zero-point": -0.17, "spin–orbit": 0.0}, "dissociation_energy_of_AlMe2(dmae)⁺_into_these_in_ωB97M-V_eV": 3.92}, {"dissociative ionisation": "e⁻ + AlMe2(dmae) → AlMe2 + dmae⁺ (rearranged) + 2 e⁻", "eV": {"ωB97M-V": 10.64, "PBE0-D3(BJ)": 10.42, "r²SCAN-D4": 10.48, "B2GP-PLYP-D3(BJ)": 10.54, "CCSD(T)": 10.64}, "agreement": "They agree on its sign, and span 0.22 eV (2% of ωB97M-V's).", "of_which_eV": {"zero-point": -0.07, "spin–orbit": 0.0}, "dissociation_energy_of_AlMe2(dmae)⁺_into_these_in_ωB97M-V_eV": 2.62}, {"dissociative attachment": "e⁻ + AlMe2(dmae) → AlMe2⁻ + dmae", "eV": {"ωB97M-V": 5.03, "PBE0-D3(BJ)": 4.75, "r²SCAN-D4": 4.7, "B2GP-PLYP-D3(BJ)": 5.18, "CCSD(T)": 5.06}, "agreement": "They agree on its sign, and span 0.48 eV (10% of ωB97M-V's).", "of_which_eV": {"zero-point": -0.26, "spin–orbit": 0.0}}, {"dissociative attachment": "e⁻ + AlMe2(dmae) → AlMe2 + dmae⁻", "eV": {"ωB97M-V": 4.22, "PBE0-D3(BJ)": 3.96, "r²SCAN-D4": 3.91, "B2GP-PLYP-D3(BJ)": 4.16, "CCSD(T)": 4.2}, "agreement": "They agree on its sign, and span 0.31 eV (7% of ωB97M-V's).", "of_which_eV": {"zero-point": -0.26, "spin–orbit": 0.0}}, {"ion pair": "e⁻ + AlMe2(dmae) → AlMe2⁻ + dmae⁺ (rearranged) + e⁻", "eV": {"ωB97M-V": 9.71, "PBE0-D3(BJ)": 9.64, "r²SCAN-D4": 9.76, "B2GP-PLYP-D3(BJ)": 9.74, "CCSD(T)": 9.66}, "agreement": "They agree on its sign, and span 0.12 eV (1% of ωB97M-V's).", "of_which_eV": {"zero-point": -0.13, "spin–orbit": 0.0}}]}], "notes": ["In ωB97M-V the lowest dissociative ionisation here is e⁻ + AlMe2(dmae) → AlMe(dmae)⁺ + CH3 + 2 e⁻, at 8.57 eV. It's the lowest in the other methods too.", "In ωB97M-V the lowest dissociative attachment here is e⁻ + AlMe2(dmae) → AlMe(dmae)⁻ + CH3, at 3.39 eV. It's the lowest in the other methods too."]}, "structures": [{"species": "AlMe2(dmae)", "spin": "singlet", "in_ωB97X-D3(BJ)": {"parts": [{"part": "Al", "count": 1, "Hirshfeld_charge_e": 0.46}, {"part": "Me", "count": 2, "distances_Å": {"Al–C": 1.969}, "Hirshfeld_charge_e": -0.24}, {"part": "dmae", "count": 1, "distances_Å": {"Al–O": 1.763, "Al–N": 2.064}, "Hirshfeld_charge_e": 0.0}], "angles_degrees": {"C–Al–C": [117], "C–Al–N": [105, 108], "C–Al–O": [116, 117], "N–Al–O": [88]}, "zero_point_energy_eV": 5.962, "atoms_Å": "Al 0.000 0.000 0.000; C 0.229 -1.819 0.719; H 1.248 -1.934 1.130; H -0.466 -2.042 1.549; H 0.111 -2.616 -0.036; C -0.130 1.470 1.298; H -0.226 2.467 0.836; H 0.771 1.501 1.936; H -0.986 1.338 1.986; O 0.813 0.340 -1.527; C 0.049 0.189 -2.682; C -1.253 -0.557 -2.353; N -1.772 -0.055 -1.056; C -2.791 -0.952 -0.494; C -2.308 1.312 -1.188; H 0.589 -0.389 -3.457; H -0.185 1.173 -3.138; H -2.017 -0.457 -3.145; H -1.035 -1.626 -2.212; H -2.372 -1.960 -0.384; H -3.087 -0.587 0.501; H -3.684 -0.994 -1.142; H -2.651 1.662 -0.206; H -3.150 1.332 -1.901; H -1.518 1.989 -1.536"}}, {"species": "AlMe2(dmae)⁺", "spin": "doublet", "⟨S²⟩_in_ωB97M-V": 0.75, "starts_relaxed": {"by the learned potential": 22, "by DFT": 3}, "in_ωB97X-D3(BJ)": {"parts": [{"part": "Al", "count": 1, "Hirshfeld_charge_e": 0.57, "Hirshfeld_spin": 0.11}, {"part": "Me", "count": 1, "distances_Å": {"Al–C": 2.287}, "Hirshfeld_charge_e": 0.24, "Hirshfeld_spin": 0.73}, {"part": "Me", "count": 1, "distances_Å": {"Al–C": 1.93}, "Hirshfeld_charge_e": -0.07, "Hirshfeld_spin": 0.09}, {"part": "dmae", "count": 1, "distances_Å": {"Al–O": 1.705, "Al–N": 1.973}, "Hirshfeld_charge_e": 0.26, "Hirshfeld_spin": 0.07}], "angles_degrees": {"C–Al–C": [99], "C–Al–N": [106, 119], "C–Al–O": [101, 136], "N–Al–O": [92]}, "zero_point_energy_eV": 5.923, "atoms_Å": "Al 0.000 0.000 0.000; C 2.006 -1.096 0.073; H 2.614 -0.195 -0.069; H 1.903 -1.779 -0.778; H 1.963 -1.508 1.088; C -0.073 0.377 -1.892; H 0.813 0.940 -2.223; H -0.139 -0.543 -2.493; H -0.962 0.995 -2.103; O 0.098 0.928 1.428; C -0.712 0.460 2.490; C -1.056 -1.018 2.254; N -1.324 -1.229 0.795; C -2.654 -0.680 0.413; C -1.243 -2.660 0.423; H -0.180 0.558 3.450; H -1.626 1.075 2.561; H -0.192 -1.647 2.513; H -1.918 -1.356 2.852; H -2.804 -0.809 -0.668; H -2.705 0.390 0.658; H -3.452 -1.209 0.956; H -1.393 -2.766 -0.660; H -0.256 -3.060 0.693; H -2.017 -3.238 0.951"}}], "run_times": ["ωB97X-D3(BJ) relaxations of a neutral species, with its vibrations, and its single points in four functionals and with spin–orbit coupling, and its ions at that structure, its Hartree–Fock orbitals and its dipole in small fields, in PySCF, 3 runs (16 to 25 atoms): 694 to 1,215 s each on 8 vCPUs (AMD EPYC).", "CCSD(T) in a quadruple-zeta basis, in PySCF, 9 runs (21 to 25 atoms): 697 to 13,786 s each on 32 vCPUs (AMD EPYC).", "search over the ions' shapes, conformers and spins, with the learned potential OrbMol-v2, 5 runs (4 to 25 atoms): 24 to 184 s each on 4 vCPUs (AMD EPYC, Intel Xeon).", "ωB97X-D3(BJ) relaxations of a cation, with its vibrations, and its single points in four functionals and with spin–orbit coupling, in PySCF, 3 runs (16 to 25 atoms): 469 to 2,182 s each on 8 vCPUs (AMD EPYC, Intel Xeon).", "ωB97X-D3(BJ) relaxations of an anion, in PySCF (25 atoms): 862 s on 8 vCPUs (AMD EPYC).", "search over shapes, conformers and spins, with the learned potential OrbMol-v2 (21 atoms): 28 s on 4 vCPUs (Intel Xeon).", "ωB97X-D3(BJ) relaxations of an anion, with its vibrations, and its single points in four functionals and with spin–orbit coupling, in PySCF, 2 runs (16 to 21 atoms): 386 to 1,010 s each on 8 vCPUs (AMD EPYC, Intel Xeon).", "ωB97X-D3(BJ) relaxations of a neutral species, with its vibrations, and its single points in four functionals and with spin–orbit coupling, and its ions at that structure, its Hartree–Fock orbitals and its dipole in small fields, in PySCF, 2 runs (4 to 9 atoms): 35 to 360 s each on 4 vCPUs (AMD EPYC).", "CCSD(T) in a quadruple-zeta basis, in PySCF, 6 runs (4 to 9 atoms): 9 to 249 s each on 4 vCPUs (AMD EPYC).", "ωB97X-D3(BJ) relaxations of a cation, with its vibrations, and its single points in four functionals and with spin–orbit coupling, in PySCF, 2 runs (4 to 9 atoms): 17 to 131 s each on 4 vCPUs (AMD EPYC).", "ωB97X-D3(BJ) relaxations of an anion, with its vibrations, and its single points in four functionals and with spin–orbit coupling, in PySCF, 2 runs (4 to 9 atoms): 29 to 207 s each on 4 vCPUs (AMD EPYC).", "CCSD(T) in a quadruple-zeta basis, in PySCF, 6 runs (16 atoms): 295 to 1,180 s each on 16 vCPUs (AMD EPYC, Intel Xeon).", "ωB97X-D3(BJ) relaxations of a cation, with a single point in ωB97M-V, in PySCF (16 atoms): 28 s on 4 vCPUs (AMD EPYC)."]}